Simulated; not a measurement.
{"formula": "MnAuGa", "space_group": "Immm", "property": "Mössbauer parameters", "of": {"nucleus": "197Au"}, "method": {"name": "r²SCAN", "program": "dft", "known_error": "Those of linear gold(I) were 11 to 38% too small, and those of square-planar gold(III) up to 1.9 mm/s off, most of all where the measured one is near zero. These runs use the DFT code's usual PAW data, as the ground state did."}, "notes": ["The hyperfine field rests on the calculated magnetic order, leaves out its orbital and dipolar parts, which can be as large, and isn't given as a value. It has hardly been tested at this nucleus, and may be several times off.", "Spin–orbit coupling is left out, which can move the gradients at and beside Au. In our tests it moved some heavy elements' by next to nothing, and Bi's in Bi₂Se₃ by over half.", "The gradients are those of the magnetic state, whose order, uneven filling of the orbitals or slight distortion can give a site a gradient or an asymmetry that the structure's symmetry forbids.", "The line was fitted to shifts from −1.47 to +2.45 mm/s, so one outside that range may be further off.", "The remaining notes are on the crystal's structure and ground state.", "r²SCAN can give a metal moments that are too large, or that the real one lacks, and can choose the wrong order.", "r²SCAN's large moments on Mn made several metals' volumes over 5% too large in our tests."], "caution": "The crystal's structure or ground state is in some doubt; see the notes after the results.", "values": {"sites": {"Au": {"isomer_shift_mm_per_s": null, "quadrupole_splitting_mm_per_s": 2.47, "Vzz_1e21_V_per_m2": 22.8, "asymmetry": 0.37, "Vzz_axis": "along b", "contact_hyperfine_field_T": null}}}, "structure": {"cell": {"a": 4.407, "b": 5.726, "c": 7.738}, "sites": [["Mn", "4g", 0, 0.251, 0], ["Au", "4i", 0, 0, 0.3235], ["Ga", "4j", 0.5, 0, 0.1635]], "relaxed_in": "r²SCAN", "starting_structure": "a calculated one from the Alexandria database"}, "ground_state": {"method": "r²SCAN", "program": "dft", "energy_above_hull_meV_per_atom": 40, "magnetic_order": "antiferromagnetic"}, "notes_on_the_results": {"notes": ["The parameters are for atoms at rest. Velocities are for the γ ray of 77.3 keV. The splitting has the sign of eQVzz, for the ground level's tabulated quadrupole moment Q of +547 mb (Stone, IAEA, INDC(NDS)-0833, 2021).", "At Au the isomer shift comes out as +3.27 mm/s.", "At Au the calculation gives a contact hyperfine field of size 51.7 T.", "By Löwdin's projections in the DFT code, Au's d orbitals hold 9.61 electrons, and dxy + dx²−y² − (dxz + dyz)/2 − dz² is −0.02, with z along the axis of Vzz. These counts move charge from anions to cations, so they compare only between sites with like neighbours, and to about 0.03 electron. A positive imbalance makes Vzz more positive, but uneven p orbitals, which aren't counted, often outweigh it.", "The isomer shift is against a source in Pt, from the density at the nucleus by a straight line that is fitted to the measured shifts of 12 sites. It misses those by nearly a fifth of their range, so the shift isn't given as a value.", "The remaining notes are on the crystal's structure and ground state.", "In its magnetic order, a distortion strains the crystal by up to 0.4%, which is averaged out in the structure that is given."]}, "run_times": {"this_property": ["r²SCAN single point with electric field gradients (12 atoms, 1,008 k-points, spin-polarised): 78 s on 16 vCPUs (Intel Xeon).", "r²SCAN single point with electric field gradients on a coarser k-mesh as a check (12 atoms, 480 k-points, spin-polarised): 71 s on 16 vCPUs (Intel Xeon).", "r²SCAN single point (12 atoms, 504 k-points, spin-polarised): 56 s on 16 vCPUs (Intel Xeon).", "Together these used 55 vCPU-minutes."]}}